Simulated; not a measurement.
{"formula": "TiVO4", "space_group": "P2_1/c", "property": "infrared spectrum", "method": {"name": "r²SCAN+U (U = 1.4 eV on Ti and 1 eV on V), from the harmonic vibrations at Γ and the Born charges, with those charges from Berry phases, and with the electronic permittivity in HSE06", "program": "dft", "known_error": "In our tests of r²SCAN on 200 measured infrared and Raman lines of 41 crystals, half of the frequencies were within 1.6% and nine in ten within 7%, soft ones worst, but no intensity was compared with a measurement; none of those tests was on a magnet."}, "notes": ["In our tests HSE06's electronic permittivity was 5% below the measured one in MnO, and 7 to 25% below PBEsol+U's in four oxides.", "By symmetry, the optical modes are 6Ag + 6Bg, seen in Raman spectra alone; and 11Au + 10Bu, seen in infrared spectra alone.", "Only a few kinds of bond are examined in naming a mode's motion, so it may also stretch others.", "The lines are at their harmonic, transverse frequencies, and a negative one is imaginary. Stability away from Γ wasn't calculated. Intensities are areas, averaged over directions and for a mole of the formula as it's written. A relative one has the largest as 100, and is null where symmetry forbids the line. Brackets give the direction of the field that is absorbed. Only the main shares of the kinetic energy are given.", "The remaining notes are on the crystal's structure and ground state.", "r²SCAN+U can choose the wrong magnetic order, or give one to a crystal that really has none.", "A U can give moments to a compound with one d electron that really has none, as it does the metal SrVO₃, and VO₂, whose ions really pair."], "caution": "Some of these results are doubtful; see the notes after them.", "values": {"infrared_active_lines": 21, "strongest_line_cm-1": null, "as_calculated_for_the_unstable_structure": {"strongest_line_cm-1": 172, "its_intensity_km_per_mol": 3432, "total_intensity_km_per_mol": 15693, "highest_polar_longitudinal_frequency_cm-1": 863, "lines": [{"frequency_cm-1": -162, "symmetry": "Au (∥ b)", "relative_intensity": 71, "raman_active": false, "kinetic_energy": "V 46%, O 30%, Ti 25%", "motion": "stretches V–O and Ti–O"}, {"frequency_cm-1": -139, "symmetry": "Bu (⊥ b)", "relative_intensity": 74, "raman_active": false, "kinetic_energy": "V 49%, O 31%, Ti 19%", "motion": "stretches V–O"}, {"frequency_cm-1": 116, "symmetry": "Bu (⊥ b)", "relative_intensity": 20, "raman_active": false, "kinetic_energy": "Ti 59%, V 31%"}, {"frequency_cm-1": 129, "symmetry": "Au (∥ b)", "relative_intensity": 6, "raman_active": false, "kinetic_energy": "Ti 55%, V 37%"}, {"frequency_cm-1": 149, "symmetry": "Au (∥ b)", "relative_intensity": 10, "raman_active": false, "kinetic_energy": "Ti 60%, V 34%"}, {"frequency_cm-1": 150, "symmetry": "Ag", "relative_intensity": null, "raman_active": true, "kinetic_energy": "O 100%"}, {"frequency_cm-1": 172, "symmetry": "Bu (⊥ b)", "relative_intensity": 100, "raman_active": false, "kinetic_energy": "O 54%, Ti 34%", "motion": "stretches V–O and Ti–O"}, {"frequency_cm-1": 182, "symmetry": "Au (∥ b)", "relative_intensity": 34, "raman_active": false, "kinetic_energy": "V 39%, Ti 35%, O 26%"}, {"frequency_cm-1": 194, "symmetry": "Bu (⊥ b)", "relative_intensity": 45, "raman_active": false, "kinetic_energy": "O 36%, V 32%, Ti 32%"}, {"frequency_cm-1": 239, "symmetry": "Au (∥ b)", "relative_intensity": 2, "raman_active": false, "kinetic_energy": "O 97%"}, {"frequency_cm-1": 249, "symmetry": "Bu (⊥ b)", "relative_intensity": 16, "raman_active": false, "kinetic_energy": "O 91%"}, {"frequency_cm-1": 310, "symmetry": "Ag", "relative_intensity": null, "raman_active": true, "kinetic_energy": "O 100%"}, {"frequency_cm-1": 314, "symmetry": "Bg", "relative_intensity": null, "raman_active": true, "kinetic_energy": "O 100%"}, {"frequency_cm-1": 382, "symmetry": "Au (∥ b)", "relative_intensity": 2, "raman_active": false, "kinetic_energy": "O 76%, V 16%"}, {"frequency_cm-1": 385, "symmetry": "Bu (⊥ b)", "relative_intensity": 8, "raman_active": false, "kinetic_energy": "O 62%, Ti 21%, V 18%"}, {"frequency_cm-1": 405, "symmetry": "Au (∥ b)", "relative_intensity": 7, "raman_active": false, "kinetic_energy": "O 49%, Ti 29%, V 22%"}, {"frequency_cm-1": 415, "symmetry": "Bu (⊥ b)", "relative_intensity": 4, "raman_active": false, "kinetic_energy": "O 61%, V 23%, Ti 16%"}, {"frequency_cm-1": 441, "symmetry": "Bg", "relative_intensity": null, "raman_active": true, "kinetic_energy": "O 100%"}, {"frequency_cm-1": 452, "symmetry": "Au (∥ b)", "relative_intensity": 0, "raman_active": false, "kinetic_energy": "O 93%", "motion": "stretches Ti–O and V–O"}, {"frequency_cm-1": 455, "symmetry": "Ag", "relative_intensity": null, "raman_active": true, "kinetic_energy": "O 100%", "motion": "stretches V–O"}, {"frequency_cm-1": 457, "symmetry": "Bg", "relative_intensity": null, "raman_active": true, "kinetic_energy": "O 100%", "motion": "stretches Ti–O"}, {"frequency_cm-1": 465, "symmetry": "Bu (⊥ b)", "relative_intensity": 7, "raman_active": false, "kinetic_energy": "O 46%, V 34%, Ti 20%"}, {"frequency_cm-1": 465, "symmetry": "Au (∥ b)", "relative_intensity": 7, "raman_active": false, "kinetic_energy": "O 50%, V 35%", "motion": "stretches V–O and Ti–O"}, {"frequency_cm-1": 474, "symmetry": "Ag", "relative_intensity": null, "raman_active": true, "kinetic_energy": "O 100%", "motion": "stretches Ti–O and V–O"}, {"frequency_cm-1": 482, "symmetry": "Bg", "relative_intensity": null, "raman_active": true, "kinetic_energy": "O 100%", "motion": "stretches V–O"}, {"frequency_cm-1": 520, "symmetry": "Bu (⊥ b)", "relative_intensity": 18, "raman_active": false, "kinetic_energy": "O 38%, Ti 36%, V 26%"}, {"frequency_cm-1": 522, "symmetry": "Au (∥ b)", "relative_intensity": 18, "raman_active": false, "kinetic_energy": "O 39%, Ti 35%, V 25%", "motion": "stretches V–O"}, {"frequency_cm-1": 534, "symmetry": "Bu (⊥ b)", "relative_intensity": 4, "raman_active": false, "kinetic_energy": "O 92%", "motion": "stretches Ti–O and V–O"}, {"frequency_cm-1": 540, "symmetry": "Au (∥ b)", "relative_intensity": 2, "raman_active": false, "kinetic_energy": "O 88%", "motion": "stretches Ti–O"}, {"frequency_cm-1": 565, "symmetry": "Ag", "relative_intensity": null, "raman_active": true, "kinetic_energy": "O 100%", "motion": "stretches Ti–O"}, {"frequency_cm-1": 670, "symmetry": "Ag", "relative_intensity": null, "raman_active": true, "kinetic_energy": "O 100%", "motion": "stretches V–O and Ti–O"}, {"frequency_cm-1": 671, "symmetry": "Bg", "relative_intensity": null, "raman_active": true, "kinetic_energy": "O 100%", "motion": "stretches V–O and Ti–O"}, {"frequency_cm-1": 812, "symmetry": "Bg", "relative_intensity": null, "raman_active": true, "kinetic_energy": "O 100%", "motion": "stretches Ti–O and V–O"}]}}, "structure": {"cell": {"a": 5.413, "b": 4.524, "c": 5.413, "beta": 113.52}, "sites": [["Ti", "2a", 0, 0, 0], ["V", "2d", 0.5, 0, 0.5], ["O", "4e", 0.1523, 0.1946, 0.3472], ["O", "4e", 0.3525, 0.705, 0.6488]], "relaxed_in": "r²SCAN+U (U = 1.4 eV on Ti and 1 eV on V)", "starting_structure": "a calculated one from the Alexandria database"}, "ground_state": {"method": "r²SCAN+U", "program": "dft", "energy_above_hull_meV_per_atom": 20, "magnetic_order": "antiferromagnetic"}, "notes_on_the_results": {"notes": ["No line or strength counts as a value, since the structure is unstable.", "The Born charges, as means over directions and each element's atoms, are 6.86 for Ti, 6.60 for V and −3.37 for O. A line's dipole needn't follow from the mean Born charges, since their principal values run from 5.00 to 8.62 for V and from −5.72 to −1.42 for O.", "An imaginary frequency means that in r²SCAN+U the crystal would distort along that vibration. Moving the atoms along the vibration at 162i cm⁻¹ would lower the space group to P2_1.", "The remaining notes are on the crystal's structure and ground state.", "Another structure of this formula, one from Alexandria in space group C2/m, lies 15 meV per atom below the crystal."]}, "run_times": {"this_property": ["r²SCAN+U finite-difference Γ-point phonons with their ground state (24 atoms, 100 k-points, spin-polarised): 14 min on 16 vCPUs (AMD EPYC).", "r²SCAN+U single point with Berry-phase polarisation, 19 runs (24 atoms, 224 k-points, spin-polarised): 25 s to 3.0 min each on 16 vCPUs, summing to 28 min.", "HSE06 single point (24 atoms, 36 k-points, spin-polarised): 8.7 min on 16 vCPUs (Intel Xeon).", "HSE06 DFPT permittivity and Born charges with their ground state (24 atoms, 36 k-points, further k-points of its own for the field's response, spin-polarised): 13 min on 32 vCPUs (Intel Xeon).", "Together these used 20 vCPU-hours."]}}